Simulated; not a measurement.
{"formula": "Bi2TeO6", "space_group": "Cmce", "property": "band gap", "method": {"name": "HSE06, without phonons or spin–orbit coupling, but for the values that name the coupling", "program": "dft", "known_error": "In our tests on 150 semiconductors to which it gave 1 to 4 eV, HSE06 missed the measured gap by 0.3 eV on average, and was up to about 1 eV too narrow in ionic ones."}, "notes": ["HSE06's band edges were sought on its k-mesh, at points where the ground state's bands lie at or near their edges, and where its own levels pointed to a narrower gap. So a place that symmetry doesn't fix is usually taken from those bands, and is only rough.", "The change that spin–orbit coupling makes to the gap is from HSE06 made self-consistent with it.", "Coordinates of k are in the reciprocal axes of the conventional cell.", "The remaining notes are on the crystal's structure and ground state.", "A real form can lie above another if it is made at high pressure or temperature. DFT can also misrank two forms, as r²SCAN puts rutile above anatase, and hcp Co above bcc."], "structure": {"cell": {"a": 5.387, "b": 16.665, "c": 5.386}, "sites": [["Bi", "8f", 0, 0.1729, 0.4869], ["Te", "4a", 0, 0, 0], ["O", "8e", 0.25, 0.2483, 0.25], ["O", "8e", 0.25, 0.4721, 0.25], ["O", "8f", 0, 0.1094, 0.0778]], "relaxed_in": "r²SCAN", "starting_structure": "a calculated one from the Materials Project"}, "values": {"band_gap_eV": 2.84, "gap_type": "indirect, but nearly direct", "valence_top_at": "near k = (0.19, 1, 0.08)", "conduction_bottom_at": "zone-boundary point k = (0, 1, 0)", "least_direct_gap_eV": 2.86, "least_direct_gap_at": "zone-boundary point k = (0, 1, 0)", "band_gap_with_spin_orbit_eV": 2.82, "least_direct_gap_with_spin_orbit_eV": 2.84}, "ground_state": {"method": "r²SCAN", "program": "dft", "energy_above_hull_meV_per_atom": 8, "band_gap_eV": 2.04, "band_gap_with_spin_orbit_eV": 2.03, "magnetic_order": "none"}, "notes_on_the_results": {"notes": ["At their nearest, the two edges' k-points lie 0.24 Å⁻¹ apart.", "The remaining notes are on the crystal's structure and ground state.", "The crystal lies 8 meV per atom above another structure of this formula, one from our own calculations in space group P2_1/c."]}, "run_times": {"this_property": ["HSE06 single point with band energies, 2 runs (18 atoms): 48 s (36 k-points, bands at 1 k-point) and 51 s (3×3×3 k-mesh, bands at 2 k-points) on 16 vCPUs (AMD EPYC).", "HSE06+SOC single point with band energies (18 atoms, 3×3×3 k-mesh, bands at 2 k-points): 2.8 min on 32 vCPUs (AMD EPYC).", "Together these used 2.0 vCPU-hours."]}}